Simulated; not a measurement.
{"formula": "SnNbS2", "space_group": "P6_3/mmc", "property": "relaxed structure and formation energy", "method": {"name": "r²SCAN", "program": "dft", "known_error": "On compounds other than oxides and halides in our tests, it missed measured formation enthalpies by 0.06 eV per atom and volumes by 1.6% on average. Its competing phases and elements may have used one too. Put on one zero, their energies agreed within 0.13 meV per atom in nine of ten, but about one magnetic run in fifty ended in another state."}, "notes": ["A learned potential took the relaxation's first steps, and DFT finished it. No distortion of lower symmetry was looked for, except any that an order of spins or orbitals brings, so the crystal may be unstable against one.", "The values with spin–orbit coupling rest on a further run, with no atom moved. All the others leave it out.", "The hull is built from a list of measured and predicted phases of these elements, in the same method. Most of those were relaxed by a learned potential and then loosely by DFT, which in a few left the potential's cell as it was.", "In our tests the cohesive energies of 22 transition metals missed by 0.4 eV per atom on average, and a compound carries its elements' errors in proportion.", "The states at the Fermi level are averaged over about 0.1 eV.", "The formation energy is relative to grey Sn, bcc Nb and orthorhombic S₈.", "Our list of phases has no other structure of this formula, so none was compared."], "structure": {"cell": {"a": 3.345, "c": 17.426}, "sites": [["Sn", "2a", 0, 0, 0], ["Nb", "2c", "1/3", "2/3", 0.25], ["S", "4e", 0, 0, 0.161]], "relaxed_in": "r²SCAN", "before_relaxation": {"source": "a measured one from the Crystallography Open Database", "space_group": "P6_3/mmc", "cell": {"a": 3.324, "c": 17.37}, "sites": [["Sn", "2a", 0, 0, 0], ["Nb", "2c", "1/3", "2/3", 0.25], ["S", "4e", 0, 0, 0.16]]}}, "values": {"formation_energy_eV_per_atom": -0.985, "energy_above_hull_meV_per_atom": 0, "cohesive_energy_eV_per_atom": 4.89, "band_gap_eV": 0.0, "states_at_fermi_level_per_eV_per_atom": 0.28, "unenhanced_sommerfeld_coefficient_mJ_per_K2_per_mol_of_atoms": 0.66, "density_g_per_cm3": 5.42, "volume_Å3_per_atom": 21.11, "magnetic_order": "none", "formation_energy_with_spin_orbit_eV_per_atom": -0.982, "band_gap_with_spin_orbit_eV": 0.0, "states_at_fermi_level_with_spin_orbit_per_eV_per_atom": 0.29, "dimensions_of_bonding": 3, "is_polar": false, "nearest_neighbours_Å": {"Nb–S": 2.48, "Sn–S": 2.81}, "neighbours": {"Sn": "2 S at 2.81 Å (180° apart) and 6 Sn at 3.34 Å", "Nb": "6 S at 2.48 Å and 6 Nb at 3.34 Å [NbS₆ trigonal prism]", "S": "3 Nb at 2.48 Å and 1 Sn at 2.81 Å"}, "lowest_mixture_of_other_formulas": [{"formula": "SnNb3S6", "space_group": "P6_322", "share_of_atoms": 0.833, "formation_energy_eV_per_atom": -1.182, "structure_is_from": "the Materials Project"}, {"formula": "Sn", "share_of_atoms": 0.167}], "energy_above_that_mixture_meV_per_atom": 0}, "measured": ["Measured at an unlisted temperature: a = 3.324 Å and c = 17.370 Å (Eppinga and Wiegers, Materials Research Bulletin 12, 1057, 1977; COD 1524323). The relaxed volume is 1.6% larger. In the measured cell, the relaxed fractional coordinates put every atom within 0.02 Å of its measured place.", "Measured: density 5.51 g/cm³ (X-ray density, X-ray powder diffraction).", "Measured: volume 20.78 Å³/atom (diffraction)."], "notes_on_the_results": {"notes": ["Through its 6 S, Nb shares edges with 6 Nb. That count leaves out Sn.", "The relaxed crystal is itself among the listed phases, one from the Materials Project, and the Materials Project or the COD lists a sample in its space group.", "No lower state came from starting with parallel spins. The first, coarse run had moments, which died in the relaxation."]}, "run_times": {"relaxation_and_ground_state": ["r²SCAN single point, 5 runs (8 atoms): from 8 s (242 k-points, light settings) to 12 s (242 k-points, spin-polarised, light settings) on 4 vCPUs (AMD EPYC), summing to 49 s.", "r²SCAN relaxation, 3 runs (8 atoms): from 8 s to 13 s (both of those: 363 k-points, spin-polarised, 6 steps) on 16 vCPUs (AMD EPYC), summing to 30 s.", "r²SCAN single point with band energies (8 atoms, 432 k-points, bands at 138 k-points): 5 s on 16 vCPUs (AMD EPYC).", "r²SCAN single point with density of states (8 atoms, 162 k-points, 1,296-point k-mesh for the density of states): 15 s on 4 vCPUs (AMD EPYC).", "r²SCAN+SOC single point with density of states (8 atoms, 162 k-points, 1,296-point k-mesh for the density of states): 16 s on 16 vCPUs (AMD EPYC).", "Together these used 18 vCPU-minutes."]}}